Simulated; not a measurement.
{"formula": "BaCuSF", "space_group": "P4/nmm", "property": "point defect", "of": {"defect": "N on S's site"}, "method": {"name": "HSE06 supercell at one k-point, with the atoms held where r²SCAN left them after a search in PBEsol, and corrected for its size", "program": "VASP 6.6.1, with our DFT code for the band gap and the permittivities, and pydefect 0.10.1 for the correction", "known_error": "Only two deep acceptors' levels were checked, which were 0.06 and 0.13 eV deeper than measured."}, "notes": ["Charges from +1 to −1 were calculated, in a supercell of 64 atoms whose images lie 11.6 Å apart. There, at one mean-value k-point, away from Γ, VASP relaxed ten defect structures with PBEsol, and then, with r²SCAN, the best at each charge that the defect held. A relaxation stops, often at its first step in the second functional, once it is predicted to gain under 4 meV more in the first or 8 meV in the second, and that gain is counted. One that runs out of steps may have up to 50 meV left. The size correction (after Kumagai and Oba) uses a static permittivity of 12.2 to 14.0 by axis.", "Each charge's spin was chosen at a k-point that splits degenerate levels, and in PBEsol unless another came close there, so a higher one may be the true one. Only the nearest neighbours are listed, so longer bonds may be left out.", "The remaining notes are on the crystal's structure and ground state.", "r²SCAN puts Cu's and Ag's filled d levels too high, so such a compound's gap is typically 0.6 to 1.1 eV too narrow, and can close."], "caution": "Some of these results are doubtful; see the notes after them.", "values": {"host_band_gap_eV": 2.76, "stable_charges": null, "transition_levels": null}, "structure": {"origin_choice": 2, "cell": {"a": 4.092, "c": 9.071}, "sites": [["Ba", "2c", 0.25, 0.25, 0.3209], ["Cu", "2a", 0.75, 0.25, 0], ["S", "2c", 0.25, 0.25, 0.8568], ["F", "2b", 0.75, 0.25, 0.5]], "relaxed_in": "r²SCAN", "starting_structure": "a calculated one from the Materials Project"}, "ground_state": {"method": "r²SCAN", "program": "our DFT code", "energy_above_hull_meV_per_atom": 0, "magnetic_order": "none"}, "notes_on_the_results": {"notes": ["VASP then ran HSE06 on two of the defect's structures and on the perfect cell, with the atoms held. Those are the states that were stable in r²SCAN or might become so, and the hybrid hasn't tested any other charge. The valence-band top is the perfect cell's highest level, moved by r²SCAN's step from its k-point to the true top, and the gap of 2.8 eV is HSE06's by our DFT code.", "A charge of +1 isn't counted, since its last carriers are probably the band's own, which only so small a cell holds near the defect.", "As the Fermi level rises through the gap, the defect's charge seems to go from +1 to −1. (+1/−1) isn't settled: at a charge of 0, the search for a trapped hole found only one that has at most a quarter of its orbital on any one atom, and whose depth this method can't give. Such a carrier can still be a small polaron that one atom shares with its neighbours. By r²SCAN or r²SCAN+rVV10, with the self-interaction taken out, most that we examined had over two thirds of their orbital on seven atoms. Whatever that state's energy, the charges +1 and −1 cross 0.55 eV above the valence-band top and 2.21 eV below the conduction-band bottom, so the acceptor level is at least that deep. The charge of +1 may not be stable at all, since the state at a charge of 0 may lie lower.", "Counting from the valence-band top, the study from r²SCAN's energies, in the same gap, has (+1/−1) unsettled at 0.55 eV. Not all of that study's levels are settled.", "At a charge of −1, it has 4 Cu at 2.06 Å and 4 Ba at 3.22 Å, where S had 4 Cu at 2.42 Å and 4 Ba at 3.31 Å. At a charge of +1, with two unpaired electrons and 31% of the atoms' spin on one N, it has 4 Cu at 1.96 to 2.00 Å, where S had 4 Cu at 2.42 Å and 4 Ba at 3.31 Å (of which 4 Ba are now 3.58 Å away), and lies 0.5 Å off the site.", "HSE06 often makes so wide a gap too narrow, by a few tenths of an eV or, in the widest, by over 2 eV, so levels may lie further from one edge or both than is given, and one just inside the true gap may be missed."]}, "run_times": {"this_property": ["Our DFT code, r²SCAN single point (8 atoms, 64 k-points): 16 s on 4 vCPUs (AMD EPYC 7R43).", "Our DFT code, HSE06 single point (8 atoms, 64 k-points): 10 s on 16 vCPUs (AMD EPYC).", "Our DFT code, r²SCAN single point with band energies (8 atoms, 128 k-points, bands at 4 k-points): 4 s on 4 vCPUs (AMD EPYC 9R45).", "Our DFT code, r²SCAN DFPT Γ-point phonons, permittivity and Born charges with their ground state (8 atoms, 100 k-points, further k-points of its own for the field's response): 63 s on 4 vCPUs (Intel Xeon 6975P-C).", "pydefect, finite-size charge corrections, 18 runs: 2 to 4 s each on 4 vCPUs (AMD EPYC), summing to 45 s.", "Its runs, timed or not, include those on the perfect crystal, and the semilocal search for the defect's structures."]}}